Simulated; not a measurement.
{"formula": "BaCo(SeO3)2", "space_group": "Pnma", "property": "electronic permittivity and Born charges", "method": {"name": "HSE06 perturbation theory, with the ions held, on the structure from r²SCAN+U (U = 2.3 eV on Co), in its magnetic order and averaged over that order's domains", "program": "dft", "known_error": "In our tests of HSE06 on 15 magnetic insulators, beside four in which it gave no value or didn't finish, the electronic permittivity was typically 6% from the measured one, and no crystal's mean error was much over 10%, except in two compounds of Eu, whose values were 20 and 51% too high."}, "notes": ["The indices and the reflectance, at normal incidence, hold well below the gap and above the vibrations, and the polarisability is by Clausius and Mossotti's relation. A single permittivity is a mean over directions, and the single index and the reflectance follow from the mean electronic permittivity. The principal indices are listed lowest first, and the birefringence is their spread.", "Tensors have x along a and y in the plane of a and b, and a Born tensor is that of the atom at its site's listed position, with a row for each direction of the field. An element's sites are numbered in the structure's order.", "The structure's stability wasn't tested in HSE06.", "The remaining notes are on the crystal's structure and ground state.", "In our tests on oxides, the gap in r²SCAN with a U missed measured ones by 0.5 eV on average, and was about as often too wide as too narrow.", "r²SCAN+U can choose the wrong magnetic order, or give one to a crystal that really has none."], "caution": "Some of these results are doubtful; see the notes after them.", "values": {"electronic_permittivity": 3.34, "refractive_index": 1.83, "principal_refractive_indices": [1.783, 1.819, 1.882], "birefringence": 0.099, "reflectance_below_the_gap": 0.086, "electronic_polarisability_Å3_per_formula_unit": 15.8, "electronic_permittivity_tensor": [[3.31, 0, 0], [0, 3.54, 0], [0, 0, 3.18]], "born_charges_e": [{"site": "Ba", "mean": 2.78, "tensor": [[2.82, 0, 0.02], [0, 2.89, 0], [-0.24, 0, 2.63]]}, {"site": "Co", "mean": 2.39, "tensor": [[2.32, 0, -0.68], [0, 2.64, 0], [-0.05, 0, 2.2]]}, {"site": "Se1", "mean": 2.4, "tensor": [[2.05, 0, 0.65], [0, 3.03, 0], [0.68, 0, 2.13]]}, {"site": "Se2", "mean": 2.63, "tensor": [[2.46, 0, -0.62], [0, 3.25, 0], [-0.88, 0, 2.17]]}, {"site": "O1", "mean": -1.76, "tensor": [[-2.22, 0, 0.31], [0, -1.51, 0], [0.87, 0, -1.54]]}, {"site": "O2", "mean": -1.51, "tensor": [[-2.06, 0, 0.46], [0, -1.09, 0], [0.71, 0, -1.37]]}, {"site": "O3", "mean": -1.74, "tensor": [[-1.32, 0.3, -0.26], [0.04, -2.25, 0.78], [0.11, 0.36, -1.64]]}, {"site": "O4", "mean": -1.73, "tensor": [[-1.37, -0.32, 0.29], [-0.03, -2.35, 1.02], [0.09, 0.63, -1.47]]}]}, "structure": {"cell": {"a": 15.088, "b": 5.497, "c": 7.28}, "sites": [["Ba", "4c", 0.1178, 0.25, 0.0759], ["Co", "4c", 0.3754, 0.25, 0.2066], ["Se", "4c", 0.0149, 0.25, 0.6285], ["Se", "4c", 0.2314, 0.25, 0.5323], ["O", "4c", 0.3429, 0.25, 0.4862], ["O", "4c", 0.4065, 0.25, 0.9281], ["O", "8d", 0.0242, 0.0117, 0.7791], ["O", "8d", 0.2262, 0.0094, 0.6789]], "relaxed_in": "r²SCAN+U (U = 2.3 eV on Co)", "starting_structure": "a calculated one from the Materials Project"}, "ground_state": {"method": "r²SCAN+U", "program": "dft", "energy_above_hull_meV_per_atom": 0, "magnetic_order": "antiferromagnetic"}, "notes_on_the_results": {"notes": ["The field's k-mesh was a little too coarse. So HSE06's response is corrected by half of the change that PBEsol+U shows from that mesh to a converged one, since HSE06's electronic permittivity changed by about that share in our tests. Uncorrected, the mean electronic permittivity is 3.33."]}, "run_times": {"this_property": ["HSE06 single point (40 atoms, 6 k-points, spin-polarised): 17 min on 16 vCPUs (AMD EPYC).", "HSE06 DFPT permittivity and Born charges with their ground state (40 atoms, 6 k-points, spin-polarised): 98 min on 32 vCPUs (AMD EPYC).", "PBEsol+U single point, 3 runs (40 atoms, spin-polarised): from 20 s (18 k-points) to 45 s (64 k-points) on 16 vCPUs (AMD EPYC), summing to 97 s.", "PBEsol+U search for the lowest filling of the orbitals (40 atoms, 6 k-points, spin-polarised, light settings): 15 min on 4 vCPUs (AMD EPYC).", "PBEsol+U single point with band energies, 3 runs (40 atoms, 64 k-points, spin-polarised): from 55 s (bands at 10 k-points) to 88 s (bands at 42 k-points) on 16 vCPUs (AMD EPYC), summing to 3.5 min.", "PBEsol+U DFPT permittivity and Born charges with their ground state, 2 runs (40 atoms, spin-polarised): 7.0 min (6 k-points) and 31 min (24 k-points) on 16 vCPUs (AMD EPYC).", "Together these used 69 vCPU-hours."]}}